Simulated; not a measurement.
{"formula": "YB3O6", "space_group": "Ibam", "property": "dielectric response", "method": {"name": "r²SCAN perturbation theory, at 0 K", "program": "dft", "known_error": "In our tests against measurements, in r²SCAN, electronic permittivities of main-group and closed-shell compounds were typically 4% too high (65 crystals), and static ones under 20 were 4% off (85, mostly measured at room temperature)."}, "notes": ["The indices and the reflectance, at normal incidence, hold well below the gap and above the vibrations, and the polarisability is by Clausius and Mossotti's relation. A single permittivity is a mean over directions, and the single index and the reflectance follow from the mean electronic permittivity. The principal indices are listed lowest first, and the birefringence is their spread.", "Tensors have x along a and y in the plane of a and b, and a Born tensor is that of the atom at its site's listed position, with a row for each direction of the field. An element's sites are numbered in the structure's order.", "The listed frequencies are harmonic, at Γ and transverse, with each degenerate set given once. Stability away from Γ wasn't calculated.", "The remaining notes are on the crystal's structure and ground state.", "The gap in r²SCAN is typically 20 to 30% too narrow, by our tests."], "structure": {"cell": {"a": 6.063, "b": 8.327, "c": 7.759}, "sites": [["Y", "4a", 0, 0, 0.25], ["B", "4b", 0.5, 0, 0.25], ["B", "8j", 0.1199, 0.3142, 0], ["O", "8j", 0.0664, 0.1588, 0], ["O", "16k", 0.1529, 0.3997, 0.1519]], "relaxed_in": "r²SCAN", "starting_structure": "a calculated one from the Alexandria database"}, "values": {"static_permittivity": 8.22, "electronic_permittivity": 3.06, "ionic_permittivity": 5.15, "refractive_index": 1.75, "principal_refractive_indices": [1.727, 1.754, 1.769], "birefringence": 0.042, "reflectance_below_the_gap": 0.074, "electronic_polarisability_Å3_per_formula_unit": 9.53, "static_permittivity_tensor": [[7.38, 0, 0], [0, 8.42, 0], [0, 0, 8.85]], "electronic_permittivity_tensor": [[2.98, 0, 0], [0, 3.08, 0], [0, 0, 3.13]], "born_charges_e": [{"site": "Y", "mean": 3.84, "tensor": [[3.99, 0, 0], [0, 3.47, 0], [0, 0, 4.07]]}, {"site": "B1", "mean": 2.66, "tensor": [[2.79, 0, 0], [0, 2.53, 0], [0, 0, 2.67]]}, {"site": "B2", "mean": 2.32, "tensor": [[1.18, 0.56, 0], [0.55, 3.03, 0], [0, 0, 2.74]]}, {"site": "O1", "mean": -1.88, "tensor": [[-1.23, -0.42, 0], [-0.42, -2.54, 0], [0, 0, -1.86]]}, {"site": "O2", "mean": -1.85, "tensor": [[-1.67, 0.08, 0.07], [0, -1.75, -0.77], [0.02, -0.81, -2.12]]}], "infrared_active_frequencies_cm-1": [164, 183, 232, 238, 246, 267, 324, 370, 501, 553, 568, 591, 668, 772, 799, 931, 934, 1070, 1124, 1170, 1380, 1387], "permittivity_that_each_adds": [0.43, 1.06, 0.13, 0.71, 1.13, 0.01, 0.01, 0.07, 0.06, 0.0, 0.23, 0.05, 0.09, 0.0, 0.11, 0.25, 0.14, 0.16, 0.06, 0.22, 0.2, 0.02], "other_optical_frequencies_cm-1": [53, 116, 134, 174, 180, 221, 226, 239, 256, 267, 314, 357, 386, 390, 444, 506, 536, 537, 553, 629, 636, 671, 762, 768, 768, 814, 943, 979, 1073, 1096, 1211, 1237, 1344, 1404, 1418], "highest_polar_longitudinal_frequency_cm-1": 1544}, "ground_state": {"method": "r²SCAN", "program": "dft", "energy_above_hull_meV_per_atom": 0, "magnetic_order": "none"}, "notes_on_the_results": {"notes": ["Of the 5.15 that the ions add to the mean permittivity, 1.13 comes from the vibration at 246 cm⁻¹ (kinetic energy 57% Y and 33% O), 1.06 from that at 183 cm⁻¹ (48% Y, 40% O and 12% B) and 0.71 from that at 238 cm⁻¹ (71% O and 24% Y). The lowest vibration that adds 0.1 or more is at 164 cm⁻¹ (57% O and 35% Y), and adds 0.43. The polar vibrations' mean frequency, weighted by what each adds and taken over inverse squares, is 247 cm⁻¹.", "The lowest optical vibration's kinetic energy is 52% Y and 43% O, and the highest one's 72% B and 28% O.", "The structure's symmetry forbids piezoelectricity."]}, "run_times": {"this_property": ["r²SCAN DFPT Γ-point phonons, permittivity and Born charges with their ground state (20 atoms, 45 k-points, further k-points of its own for the field's response): 20 s on 16 vCPUs (AMD EPYC)."]}}